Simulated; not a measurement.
{"reaction": "Ni(PMe3)2 → Ni(PMe3) + PMe3", "what": "Loss of PMe3 from bis(trimethylphosphine)nickel as a neutral molecule, in the gas", "ligands": {"PMe3": "trimethylphosphine"}, "about": "Each species is calculated as one uncharged molecule in vacuum, in its lowest form found, whatever its form in a real solid, liquid or vapour. Molecules are chosen to fill series, and some have never been made.", "series": ["Loss of PMe3 from M(PMe3)2 as a neutral molecule, in the gas", "Loss of L from NiL2 as a neutral molecule, in the gas", "Loss of PMe3 from Ni(PMe3)ₙ as a neutral molecule, in the gas"], "method": {"program": "The DFT code, in Gaussian basis sets, with all electrons and scalar relativity (X2C).", "structures": "Shapes, conformers and spins were searched with the learned potential OrbMol-v2. The lowest few of each spin were then relaxed in PBE0-D3(BJ), which also gave the harmonic vibrations. That used x2c-TZVPPall on C and H, and the energies' basis on other atoms.", "energies": "Single points on those structures, each with a search for lower electronic states, in x2c-TZVPPall (quadruple zeta from K on) with added diffuse functions, and with no counterpoise correction. Open shells are unrestricted, and so is a singlet where that lowers it. Each species has the spin that is lowest in ωB97M-V, which is the main method. ωB97M(2) is a double hybrid. Its second-order term can fail badly for a partly filled d shell, above all in the first row.", "CCSD(T)": "On restricted Hartree–Fock orbitals, in x2c-TZVPPall, plus MP2's change on going to x2c-QZVPPall with added diffuse functions. Hf to Hg instead have cc-pwCVTZ-PP and cc-pwCVQZ-PP, with core potentials. The valence is correlated, with any shells just under it, and the rest is frozen. It isn't extrapolated to a complete basis.", "thermal_terms": "An ideal gas at 1 bar, of rigid rotors with PBE0-D3(BJ)'s unscaled harmonic vibrations. The entropy of modes under about 100 cm⁻¹ is damped by Grimme's formula. Only one conformer counts, so entropies and free energies of floppy molecules are rough. All the methods share these terms, and the spin–orbit shift.", "charges_and_bond_orders": "Intrinsic charges and spin populations come from the DFT code's own form of intrinsic atomic orbitals, and bond orders are Wiberg–Mayer indices in similar orbitals.", "spin_orbit_coupling": "Only degenerate radicals' first-order lowering is counted, from their PBE0 orbitals, or for a free atom from the DFT code's built-in PBE atom."}, "check_against_measurements": "On 25 measured binding enthalpies of neutral ligands (mostly CO on transition metals, and amines and ethers on group 13), ωB97M-V is off by a mean of 13 kJ/mol (12%), and misses the marks that were set beforehand. Its changes between like molecules are 52% off, and 23 of the 27 clear ones have the right sign. The other methods' mean errors are PBE0-D3(BJ) 14% (a miss), r²SCAN-D4 17% (a miss), ωB97M(2) 27% (a miss), CCSD(T) 9.9% on 18. CCSD(T)'s leaves out 2 cases with a free Cu atom or opposed spins, withheld by a rule made after this check showed that such values can be far off.", "check_of_the_search": "Of 139 random reactions that were searched again, with 2.5 times the effort and other random starts, 0 of 263 species and 2 of 32 saddles came out over 4 kJ/mol lower. The largest fall in a barrier was 41 kJ/mol (13%). The reaction enthalpies moved by a mean of 0.1 kJ/mol (0.04%). That leaves out 1 whose repeat hadn't ended.", "doubts": ["Some of these results are doubtful; see the notes after them."], "products_less_reactants": {"enthalpy_at_298_K_kJ_per_mol": {"ωB97M-V": 172.4, "PBE0-D3(BJ)": 179.2, "r²SCAN-D4": 205.3, "ωB97M(2)": 222.6, "CCSD(T)": 225.3}, "agreement": "The 5 values agree on its sign. They span 53 kJ/mol, or 31% of ωB97M-V's.", "its_parts_kJ_per_mol": {"ωB97M-V electronic energy": 178.3, "spin–orbit shift": 0.0, "PBE0-D3(BJ) zero-point energy": -4.8, "heating to 298 K": -1.1}, "PBE0-D3(BJ)_entropy_at_298_K_J_per_mol_K": 164, "ωB97M-V_Gibbs_energy_at_1_bar_kJ_per_mol": {"298 K": 123, "500 K": 88, "700 K": 52}, "D3(BJ)_dispersion's_part_of_PBE0's_value_kJ_per_mol": 12.9}, "the_broken_bond_in_PBE0-D3(BJ)": {"ligand": "PMe3", "distances_Å": {"Ni–P": 2.1}, "bond_order": 0.58, "relaxed_force_constant_N_per_m": 167, "ligand's_intrinsic_charge_e": 0.14, "ligand's_Bader_charge_e": 0.09, "electronic_energy_to_part_the_unrelaxed_fragments_kJ_per_mol": 186, "their_relaxation_afterwards_kJ_per_mol": {"the rest": -1, "the ligand": -1}}, "ceilings_on_the_rate": {"method": "A rough ceiling, as no path was searched: the equilibrium constant, times the rate at which the two products would rejoin if every collision of hard spheres 5 Å across did so, and at most kT/h. A barrier to rejoining, a change of spin or the need to line up makes the real rate lower, perhaps by powers of ten. It's the forward rate alone, in the high-pressure limit, so a small molecule at a reactor's pressure can be far slower, and a surface far faster. The rates aren't checked against measurements, and an error of 10 kJ/mol changes one 8-fold at 300 °C. The methods share their entropies, whose error can be tenfold too, and isn't in the spread.", "200 °C": {"log10_of_the_rate_per_s": {"ωB97M-V": -0.5, "PBE0-D3(BJ)": -1.2, "r²SCAN-D4": -4.1, "ωB97M(2)": -6.0, "CCSD(T)": -6.3}, "spread_across_methods_in_powers_of_ten": 5.8, "in_ωB97M-V": {"set_by": "the products' parting", "ΔH_kJ_per_mol": 170, "log10_of_the_prefactor_of_exp(−ΔH/RT)_per_s": 18.3}}, "300 °C": {"log10_of_the_rate_per_s": {"ωB97M-V": 2.9, "PBE0-D3(BJ)": 2.3, "r²SCAN-D4": -0.1, "ωB97M(2)": -1.7, "CCSD(T)": -1.9}, "spread_across_methods_in_powers_of_ten": 4.8, "in_ωB97M-V": {"set_by": "the products' parting", "ΔH_kJ_per_mol": 168, "log10_of_the_prefactor_of_exp(−ΔH/RT)_per_s": 18.2}}, "400 °C": {"log10_of_the_rate_per_s": {"ωB97M-V": 5.2, "PBE0-D3(BJ)": 4.7, "r²SCAN-D4": 2.7, "ωB97M(2)": 1.3, "CCSD(T)": 1.1}, "spread_across_methods_in_powers_of_ten": 4.1, "in_ωB97M-V": {"set_by": "the products' parting", "ΔH_kJ_per_mol": 167, "log10_of_the_prefactor_of_exp(−ΔH/RT)_per_s": 18.2}}}, "species": [{"species": "Ni(PMe3)2", "name": "bis(trimethylphosphine)nickel", "formula": "C6H18NiP2", "spin": "singlet", "starts_relaxed": {"by the learned potential": 32, "by DFT, until clearly higher": 2}, "in_PBE0-D3(BJ)": {"bonds_to_the_centre": [{"ligand": "PMe3", "count": 2, "distances_Å": {"Ni–P": 2.1}, "bond_order": 0.58, "relaxed_force_constant_N_per_m": 167, "ligand's_intrinsic_charge_e": 0.14}], "angles_degrees": {"P–Ni–P": [180]}, "centre's_charge_e": {"intrinsic": -0.28, "Bader": -0.17}, "dipole_moment_D": 0.0, "highest_filled_level_eV": -4.08, "orbital_gap_eV": 3.82, "zero_point_energy_kJ_per_mol": 599.0, "entropy_at_298_K_J_per_mol_K": 518, "strongest_harmonic_infrared_bands_[cm⁻¹,km/mol]": [[372, 205], [668, 102], [948, 453], [3040, 163], [3133, 98]], "atoms_Å": "Ni 0.000 0.000 0.000; C 3.144 -1.035 -0.600; P 1.431 -0.905 -1.241; C 1.742 -0.127 -2.872; C 1.130 -2.641 -1.749; H 3.806 -1.519 -1.322; H 3.522 -0.038 -0.375; H 3.139 -1.611 0.326; H 0.814 -0.104 -3.444; H 2.073 0.901 -2.724; H 2.501 -0.674 -3.438; H 0.181 -2.701 -2.283; H 1.930 -3.015 -2.392; H 1.057 -3.269 -0.861; C -2.855 -0.119 1.772; P -1.431 0.906 1.241; C -2.303 2.381 0.588; C -0.855 1.547 2.859; H -3.395 -0.470 0.893; H -3.537 0.446 2.414; H -2.489 -0.991 2.314; H -3.023 2.773 1.310; H -1.574 3.155 0.349; H -2.824 2.113 -0.332; H -0.422 0.731 3.437; H -1.675 1.996 3.427; H -0.078 2.294 2.696"}}, {"species": "Ni(PMe3)", "name": "(trimethylphosphine)nickel", "formula": "C3H9NiP", "spin": "singlet", "⟨S²⟩_in_ωB97M-V": 0.147, "spins_tried": ["singlet", "triplet"], "electronic_energies_of_other_low_spins_over_this_one_kJ_per_mol": {"triplet": {"ωB97M-V": 8.3, "PBE0-D3(BJ)": 9.8, "r²SCAN-D4": 31.5, "ωB97M(2)": 102.5}}, "starts_relaxed": {"by the learned potential": 66, "by DFT, until clearly higher": 2}, "in_PBE0-D3(BJ)": {"bonds_to_the_centre": [{"ligand": "PMe3", "count": 1, "distances_Å": {"Ni–P": 2.09}, "bond_order": 0.74, "relaxed_force_constant_N_per_m": 72, "ligand's_intrinsic_charge_e": 0.22}], "centre's_charge_e": {"intrinsic": -0.22, "Bader": -0.2}, "centre's_intrinsic_spin_population": 0.04, "dipole_moment_D": 3.31, "highest_filled_level_eV": -3.72, "orbital_gap_eV": 2.74, "zero_point_energy_kJ_per_mol": 298.8, "entropy_at_298_K_J_per_mol_K": 367, "strongest_harmonic_infrared_bands_[cm⁻¹,km/mol]": [[193, 108], [289, 180], [668, 74], [959, 260], [3140, 53]], "atoms_Å": "Ni 0.000 0.000 0.000; C 1.269 -2.580 1.673; P 1.001 -0.774 1.663; C 0.205 -0.497 3.283; C 2.688 -0.138 1.954; H 1.849 -2.864 0.795; H 0.305 -3.088 1.621; H 1.797 -2.897 2.575; H -0.789 -0.944 3.278; H 0.095 0.574 3.453; H 0.795 -0.933 4.093; H 3.308 -0.351 1.084; H 3.136 -0.595 2.839; H 2.648 0.943 2.086"}}, {"species": "PMe3", "name": "trimethylphosphine", "formula": "C3H9P", "smiles": "CP(C)C", "spin": "singlet"}], "notes_on_the_results": {"doubts": ["ωB97M-V's reaction energy is 53 kJ/mol below CCSD(T)'s 231 (both electronic), so the main value is unsure.", "In ωB97M-V, Ni(PMe3) is a mixture of spins (⟨S²⟩ is 0.15, against 0.00 for a pure singlet), and its energy isn't corrected for that.", "In ωB97M-V the triplet of Ni(PMe3) is only 8 kJ/mol higher, which is too little to be sure of its spin.", "CCSD(T) is unsure for Ni(PMe3), whose T1 diagnostic is 0.102."]}, "run_times": ["search over shapes, conformers and spins, with the learned potential OrbMol-v2, 3 runs (13 to 27 atoms): 17 to 108 s each on 4 vCPUs (AMD EPYC).", "PBE0-D3(BJ) relaxations and vibrations, in the DFT code (27 atoms): 283 s on 16 vCPUs (AMD EPYC).", "single points in four functionals, with PBE0's charges and bond orders, in the DFT code (27 atoms): 507 s on 16 vCPUs (AMD EPYC).", "PBE0-D3(BJ) relaxations and vibrations, in the DFT code, 2 runs (13 to 14 atoms): 23 to 1,260 s each on 4 vCPUs (AMD EPYC).", "single points in four functionals, with PBE0's charges and bond orders, in the DFT code, 3 runs (13 to 14 atoms): 56 to 968 s each on 4 vCPUs (AMD EPYC).", "CCSD(T) in a triple-zeta basis, and MP2 in a quadruple-zeta one, in the DFT code (27 atoms): 56 s on one H100.", "CCSD(T) in a triple-zeta basis, and MP2 in a quadruple-zeta one, in the DFT code, 2 runs (13 to 14 atoms): 18 to 177 s each on 16 vCPUs (AMD EPYC).", "PBE0-D3(BJ) single points of the two unrelaxed fragments, in the DFT code (14 atoms): 42 s on 8 vCPUs (AMD EPYC)."]}